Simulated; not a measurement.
{"series": "The ions of Mo(NtBu)2Brₙ, in the gas", "what_changes": "the number of Br ligands, n", "about": "These values are gathered from the members' own records, and the series may have further members that aren't given here. A pair of members is compared in the methods that have both. The methods disagree on it if two put it in opposite orders, each by more than any stated margin, and it's otherwise too close to tell if one is within that margin. Signs are counted likewise. A percentage is null where the mean size is within the margin. Agreement between methods doesn't show that they're right.", "quantities": [{"quantity": "the vertical ionisation energy, in eV", "methods_and_checks": ["Single points in PySCF, in a triple-zeta basis with diffuse functions (quadruple zeta for CCSD(T)), on ωB97X-D3(BJ) structures, with a shared spin–orbit shift and, unless the value is vertical, zero-point energy. A member may never have been made. The check that follows covers only the members that are marked as within it. On 24 measured vertical ionisation energies of transition metals' compounds (d⁰ and d¹⁰ halides and oxides, metallocenes and two carbonyls), ωB97M-V is off by a mean of 0.22 eV (2.3%), which passes the limit of 5% that was set beforehand, as do its trends."], "members": [{"member": "Mo(NtBu)2", "note": "The methods disagree on the spin of Mo(NtBu)2: the singlet is lower in B2GP-PLYP-D3(BJ), by up to 0.08 eV. The relaxed Mo(NtBu)2 is taken as the triplet in every method.", "ωB97M-V": 6.41, "PBE0-D3(BJ)": 6.28, "r²SCAN-D4": 6.22, "B2GP-PLYP-D3(BJ)": 6.09}, {"member": "Mo(NtBu)2Br", "note": "In the reference determinant of B2GP-PLYP-D3(BJ), Mo(NtBu)2Br is a mixture of spins (⟨S²⟩ is 0.91, against 0.75 for a pure doublet), which makes B2GP-PLYP-D3(BJ) less sure.", "ωB97M-V": 7.77, "PBE0-D3(BJ)": 7.65, "r²SCAN-D4": 7.55, "B2GP-PLYP-D3(BJ)": 7.28}, {"member": "Mo(NtBu)2Br2", "note": "In the reference determinant of B2GP-PLYP-D3(BJ), Mo(NtBu)2Br2⁺ at the neutral's structure is a mixture of spins (⟨S²⟩ is 1.05, against 0.75 for a pure doublet), which makes B2GP-PLYP-D3(BJ) less sure.", "ωB97M-V": 8.84, "PBE0-D3(BJ)": 8.52, "r²SCAN-D4": 8.32, "B2GP-PLYP-D3(BJ)": 9.28}], "agreement": {"margin": 0.05, "all methods": {"on_each_member's_sign": {"agree": 3, "disagree": 0}, "on_each_pair's_order": {"agree": 3, "disagree": 0}}, "PBE0-D3(BJ) against ωB97M-V": {"on_each_member's_sign": {"agree": 3, "disagree": 0}, "on_each_pair's_order": {"agree": 3, "disagree": 0}, "mean_difference": -0.19, "mean_absolute_difference_as_percent_of_the_mean_size": 2.5, "mean_absolute_difference_in_changes_between_members_as_percent_of_their_mean_size": 8.2}, "r²SCAN-D4 against ωB97M-V": {"on_each_member's_sign": {"agree": 3, "disagree": 0}, "on_each_pair's_order": {"agree": 3, "disagree": 0}, "mean_difference": -0.31, "mean_absolute_difference_as_percent_of_the_mean_size": 4.0, "mean_absolute_difference_in_changes_between_members_as_percent_of_their_mean_size": 13.6}, "B2GP-PLYP-D3(BJ) against ωB97M-V": {"on_each_member's_sign": {"agree": 3, "disagree": 0}, "on_each_pair's_order": {"agree": 3, "disagree": 0}, "mean_difference": -0.123, "mean_absolute_difference_as_percent_of_the_mean_size": 5.4, "mean_absolute_difference_in_changes_between_members_as_percent_of_their_mean_size": 38.3}}}, {"quantity": "the adiabatic ionisation energy, in eV", "methods_and_checks": ["Single points in PySCF, in a triple-zeta basis with diffuse functions (quadruple zeta for CCSD(T)), on ωB97X-D3(BJ) structures, with a shared spin–orbit shift and, unless the value is vertical, zero-point energy. A member may never have been made. Each ion has the lowest form that any start reached. Other isomers weren't searched for, and may lie lower. The check that follows covers only the members that are marked as within it. On 23 measured adiabatic ionisation energies of transition metals' compounds (small oxides, carbonyls, Cp compounds and three monofluorides), ωB97M-V is off by a mean of 0.22 eV (2.9%), which passes the limit of 5% that was set beforehand, as do its trends."], "members": [{"member": "Mo(NtBu)2", "note": "The methods disagree on the spin of Mo(NtBu)2: the singlet is lower in B2GP-PLYP-D3(BJ), by up to 0.08 eV. The relaxed Mo(NtBu)2 is taken as the triplet in every method. In B2GP-PLYP-D3(BJ) the adiabatic ionisation energy is above the vertical one, by up to 0.33 eV in electronic energy, which a method's own lowest structures and states couldn't give. These are single points on ωB97X-D3(BJ)'s, so at least one of the two values is poor there. Its own record has more doubts.", "ωB97M-V": 6.25, "PBE0-D3(BJ)": 6.14, "r²SCAN-D4": 6.13, "B2GP-PLYP-D3(BJ)": 6.45}, {"member": "Mo(NtBu)2Br", "note": "In the reference determinant of B2GP-PLYP-D3(BJ), Mo(NtBu)2Br is a mixture of spins (⟨S²⟩ is 0.91, against 0.75 for a pure doublet), which makes B2GP-PLYP-D3(BJ) less sure.", "ωB97M-V": 7.34, "PBE0-D3(BJ)": 7.16, "r²SCAN-D4": 7.1, "B2GP-PLYP-D3(BJ)": 6.75}, {"member": "Mo(NtBu)2Br2", "note": "In the reference determinant of B2GP-PLYP-D3(BJ), Mo(NtBu)2Br2⁺ is a mixture of spins (⟨S²⟩ is 1.09, against 0.75 for a pure doublet), which makes B2GP-PLYP-D3(BJ) less sure.", "ωB97M-V": 8.19, "PBE0-D3(BJ)": 7.9, "r²SCAN-D4": 7.76, "B2GP-PLYP-D3(BJ)": 8.64}], "agreement": {"margin": 0.05, "all methods": {"on_each_member's_sign": {"agree": 3, "disagree": 0}, "on_each_pair's_order": {"agree": 3, "disagree": 0}}, "PBE0-D3(BJ) against ωB97M-V": {"on_each_member's_sign": {"agree": 3, "disagree": 0}, "on_each_pair's_order": {"agree": 3, "disagree": 0}, "mean_difference": -0.193, "mean_absolute_difference_as_percent_of_the_mean_size": 2.7, "mean_absolute_difference_in_changes_between_members_as_percent_of_their_mean_size": 9.3}, "r²SCAN-D4 against ωB97M-V": {"on_each_member's_sign": {"agree": 3, "disagree": 0}, "on_each_pair's_order": {"agree": 3, "disagree": 0}, "mean_difference": -0.263, "mean_absolute_difference_as_percent_of_the_mean_size": 3.6, "mean_absolute_difference_in_changes_between_members_as_percent_of_their_mean_size": 16.0}, "B2GP-PLYP-D3(BJ) against ωB97M-V": {"on_each_member's_sign": {"agree": 3, "disagree": 0}, "on_each_pair's_order": {"agree": 3, "disagree": 0}, "mean_difference": 0.02, "mean_absolute_difference_as_percent_of_the_mean_size": 5.7, "mean_absolute_difference_in_changes_between_members_as_percent_of_their_mean_size": 53.6}}}, {"quantity": "the adiabatic electron affinity, in eV", "methods_and_checks": ["Single points in PySCF, in a triple-zeta basis with diffuse functions (quadruple zeta for CCSD(T)), on ωB97X-D3(BJ) structures, with a shared spin–orbit shift and, unless the value is vertical, zero-point energy. A member may never have been made. Each ion has the lowest form that any start reached. Other isomers weren't searched for, and may lie lower. The check that follows covers only the members that are marked as within it. On 36 measured adiabatic electron affinities of transition metals' compounds (mostly oxides and carbonyls, with only two halides), ωB97M-V is off by a mean of 0.20 eV (9.8%), which passes the limit of 12% that was set beforehand, as do its trends."], "members": [{"member": "Mo(NtBu)2", "note": "The methods disagree on the spin of Mo(NtBu)2: the singlet is lower in B2GP-PLYP-D3(BJ), by up to 0.08 eV. The relaxed Mo(NtBu)2 is taken as the triplet in every method.", "ωB97M-V": 1.4, "PBE0-D3(BJ)": 1.31, "r²SCAN-D4": 1.26, "B2GP-PLYP-D3(BJ)": 1.11}, {"member": "Mo(NtBu)2Br", "note": "In the reference determinant of B2GP-PLYP-D3(BJ), Mo(NtBu)2Br is a mixture of spins (⟨S²⟩ is 0.91, against 0.75 for a pure doublet), which makes B2GP-PLYP-D3(BJ) less sure.", "ωB97M-V": 1.78, "PBE0-D3(BJ)": 1.53, "r²SCAN-D4": 1.52, "B2GP-PLYP-D3(BJ)": 1.71}, {"member": "Mo(NtBu)2Br2", "ωB97M-V": 1.94, "PBE0-D3(BJ)": 1.72, "r²SCAN-D4": 1.64, "B2GP-PLYP-D3(BJ)": 1.4}], "agreement": {"margin": 0.05, "all methods": {"on_each_member's_sign": {"agree": 3, "disagree": 0}, "on_each_pair's_order": {"agree": 2, "disagree": 1}}, "PBE0-D3(BJ) against ωB97M-V": {"on_each_member's_sign": {"agree": 3, "disagree": 0}, "on_each_pair's_order": {"agree": 3, "disagree": 0}, "mean_difference": -0.187, "mean_absolute_difference_as_percent_of_the_mean_size": 10.9, "mean_absolute_difference_in_changes_between_members_as_percent_of_their_mean_size": 29.6}, "r²SCAN-D4 against ωB97M-V": {"on_each_member's_sign": {"agree": 3, "disagree": 0}, "on_each_pair's_order": {"agree": 3, "disagree": 0}, "mean_difference": -0.233, "mean_absolute_difference_as_percent_of_the_mean_size": 13.7, "mean_absolute_difference_in_changes_between_members_as_percent_of_their_mean_size": 29.6}, "B2GP-PLYP-D3(BJ) against ωB97M-V": {"on_each_member's_sign": {"agree": 3, "disagree": 0}, "on_each_pair's_order": {"agree": 2, "disagree": 1}, "mean_difference": -0.3, "mean_absolute_difference_as_percent_of_the_mean_size": 17.6, "mean_absolute_difference_in_changes_between_members_as_percent_of_their_mean_size": 87.0}}}, {"quantity": "the peak of the total cross section for ionisation by electrons, in Å²", "methods_and_checks": ["The binary-encounter-Bethe (BEB) model, on PySCF's Hartree–Fock orbitals with its threshold moved to DFT's ionisation energy, or on G₀W₀'s levels from ωB97X-D3(BJ). Both have core potentials beyond Ne. On 1 measured peak cross section of a transition metal's compound, BEB on Hartree–Fock's levels is off by 0.30 Å² (2.0%), but that is too few to judge."], "members": [{"member": "Mo(NtBu)2", "note": "The methods disagree on the spin of Mo(NtBu)2: the singlet is lower in B2GP-PLYP-D3(BJ), by up to 0.08 eV. The relaxed Mo(NtBu)2 is taken as the triplet in every method.", "BEB on Hartree–Fock's levels": 29.7, "BEB on G₀W₀'s levels": 35.1}, {"member": "Mo(NtBu)2Br", "note": "In the reference determinant of B2GP-PLYP-D3(BJ), Mo(NtBu)2Br is a mixture of spins (⟨S²⟩ is 0.91, against 0.75 for a pure doublet), which makes B2GP-PLYP-D3(BJ) less sure.", "BEB on Hartree–Fock's levels": 32.3, "BEB on G₀W₀'s levels": 37.4}, {"member": "Mo(NtBu)2Br2", "BEB on Hartree–Fock's levels": 35.3, "BEB on G₀W₀'s levels": 40.9}], "agreement": {"BEB on G₀W₀'s levels against BEB on Hartree–Fock's levels": {"on_each_member's_sign": {"agree": 3, "disagree": 0}, "on_each_pair's_order": {"agree": 3, "disagree": 0}, "mean_difference": 5.37, "mean_absolute_difference_as_percent_of_the_mean_size": 16.5, "mean_absolute_difference_in_changes_between_members_as_percent_of_their_mean_size": 8.9}}}, {"quantity": "the mean static electronic polarisability, in Å³", "methods_and_checks": ["ωB97M-V without its VV10 term, in PySCF, with all electrons in x2c-TZVPPall and diffuse functions. The polarisability is the electronic part alone, from the dipole in small static fields. The check that follows covers only the members that are marked as within it. On 16 measured polarisabilities (of hydrides, halides, three metallocenes and OsO4), ωB97M-V is off by a mean of 0.31 Å³ (3.6%), which passes the limit of 6% that was set beforehand, as do its trends."], "members": [{"member": "Mo(NtBu)2", "note": "The methods disagree on the spin of Mo(NtBu)2: the singlet is lower in B2GP-PLYP-D3(BJ), by up to 0.08 eV. The relaxed Mo(NtBu)2 is taken as the triplet in every method.", "ωB97M-V": 26.3}, {"member": "Mo(NtBu)2Br", "note": "In the reference determinant of B2GP-PLYP-D3(BJ), Mo(NtBu)2Br is a mixture of spins (⟨S²⟩ is 0.91, against 0.75 for a pure doublet), which makes B2GP-PLYP-D3(BJ) less sure.", "ωB97M-V": 27.9}, {"member": "Mo(NtBu)2Br2", "ωB97M-V": 30.8}]}]}